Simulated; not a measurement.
{"material": "amorphous Si₇₈H₁₆N₆ at 2.285 g/cm³", "nominal_atomic_percent": {"H": 16.0, "N": 6.0, "Si": 78.0}, "how_its_cells_were_made": "Learned potentials (NEPs) cooled 6 melts of about 114 atoms (starting temperature 2100 to 2400 K) at 4.5 to 75 K/ps, at the stated density. Of several coolings of each, the amorphous one of lowest energy was annealed by the learned potential PET-MAD. The amorphous ones were 5 from NEP89 and 1 from the NEP fitted to PBEsol. VASP, in r²SCAN+rVV10 without spin, then relaxed each glass's atoms at 0 K. Springs hindered gas molecules from forming while it was hot. The density is an input. So fast a quench leaves far more dangling bonds than a real film has, and the composition may really crystallise or unmix.", "cell": "Number 2 of 6. One cell's values scatter about the glass's.", "atoms_in_the_cell": {"H": 17, "N": 7, "Si": 86}, "structure": {"method": "A learned potential's quench, last relaxed in r²SCAN+rVV10 by our DFT code.", "cubic_cell_side_angstrom": 12.252, "positions_angstrom": {"H": [[0.64, 4.9, 9.44], [4.34, 9.37, 6.93], [11.59, 5.73, 9.95], [1.6, 1.57, 7.37], [8.72, 11.43, 5.16], [5.28, 10.58, 5.15], [3.05, 0.1, 0.82], [11.36, 3.89, 8.86], [1.37, 2.17, 12.09], [3.37, 0.2, 7.75], [2.43, 4.48, 8.36], [3.88, 1.59, 6.81], [0.86, 2.95, 9.46], [12.13, 0.27, 3.18], [2.91, 2.99, 10.19], [6.64, 0.11, 3.87], [7.2, 0.33, 8.81]], "N": [[5.21, 11.37, 5.79], [0.33, 5.84, 9.7], [4.19, 1.06, 4.13], [3.92, 11.79, 8.28], [6.29, 1.77, 5.86], [6.28, 10.22, 8.1], [8.94, 10.56, 8.59]], "Si": [[0.66, 9.47, 3.32], [9.07, 2.45, 7.66], [2.6, 0.38, 4.44], [4.97, 10.33, 2.0], [5.64, 0.5, 4.9], [10.62, 9.57, 3.42], [5.51, 3.51, 8.74], [5.32, 7.59, 4.67], [7.83, 2.58, 5.64], [7.09, 9.47, 2.64], [12.09, 10.07, 7.14], [10.66, 2.96, 11.71], [8.58, 4.31, 11.48], [7.41, 8.66, 4.93], [2.06, 9.5, 7.01], [1.13, 1.33, 5.96], [0.88, 7.22, 2.77], [12.08, 1.95, 9.85], [10.22, 7.52, 0.17], [4.42, 4.85, 0.64], [3.44, 11.62, 9.96], [6.95, 7.49, 1.37], [6.97, 8.79, 7.33], [1.07, 12.23, 10.42], [1.45, 10.67, 1.51], [7.52, 4.92, 5.64], [3.09, 7.62, 2.2], [10.02, 11.61, 4.43], [10.8, 8.14, 7.05], [5.57, 7.09, 8.05], [9.0, 0.27, 11.16], [3.88, 9.19, 3.72], [10.13, 11.49, 9.45], [3.27, 9.38, 0.65], [12.16, 10.49, 9.44], [6.41, 3.66, 0.15], [1.24, 6.65, 11.16], [2.24, 10.31, 4.86], [4.12, 4.31, 5.43], [8.91, 7.64, 10.4], [4.51, 0.22, 1.13], [11.65, 4.09, 1.27], [6.15, 2.21, 10.59], [4.85, 10.72, 7.32], [5.09, 6.41, 2.25], [6.93, 5.24, 7.99], [10.33, 9.74, 1.0], [9.69, 7.9, 4.86], [10.58, 0.86, 0.55], [8.54, 2.48, 3.34], [0.87, 6.05, 4.79], [1.17, 8.63, 9.98], [9.71, 4.43, 2.62], [9.33, 0.49, 2.48], [8.73, 5.94, 1.06], [9.05, 8.82, 8.41], [12.17, 6.34, 0.8], [6.51, 3.1, 2.47], [9.58, 5.59, 4.66], [11.39, 4.77, 5.82], [4.98, 2.57, 6.71], [0.12, 2.95, 4.67], [10.79, 0.99, 8.08], [5.85, 4.86, 3.95], [8.78, 5.51, 9.42], [11.58, 12.11, 6.16], [8.37, 2.16, 9.95], [1.14, 2.5, 1.29], [0.48, 7.16, 8.27], [4.51, 1.94, 2.65], [3.0, 3.62, 2.09], [12.02, 11.28, 0.07], [1.96, 7.24, 6.48], [3.42, 4.2, 9.46], [3.5, 5.94, 11.02], [8.32, 10.92, 1.31], [3.3, 9.37, 10.51], [4.9, 7.69, 10.21], [2.12, 4.15, 4.24], [6.86, 8.39, 11.41], [7.09, 10.9, 11.42], [7.37, 11.11, 9.06], [4.12, 6.45, 6.37], [10.33, 4.42, 7.94], [5.26, 0.16, 11.22], [1.22, 0.51, 2.56]]}}, "density": {"method": "It's an input.", "g_per_cm3": 2.29}, "pressure": {"method": "The static pressure at that density, in r²SCAN+rVV10 by our DFT code.", "known_error": "It was within 1.5 GPa of VASP's in 19 films. It depends on the quench, and isn't a prediction of a deposited film's stress.", "gpa": 1.7}, "thermal_conductivity": {"method": "Calculated by the harmonic theory of Allen and Feldman, in r²SCAN+rVV10 without spin, by our plane-wave PAW DFT code. That relaxed the cell's atoms again at its volume, to 0.003 eV/Å, and found its force constants by perturbation theory, at 500 eV and the k-point (¼, ¼, ¼). They were interpolated to 4×4×4 wavevectors. The long-ranged forces of the Born charges are left out in this cell, where the filled and empty levels at that k-point, which may be a defect's, lie within 0.5 eV, and the levels there are smeared by 0.05 eV. A mode's diffusivity sums its couplings to the others by the heat flux, and we gave that sum's delta function a Gaussian's standard deviation of 1.2 meV, which is four spacings of the lower half of the modes. The modes have Bose–Einstein statistics, and the structure is frozen at every temperature. Anharmonicity, the long free paths of sound waves, any electrons' heat and a film's interfaces are left out.", "known_error": "It failed its check, and can read far too low. For 17 films of silicon nitride, silicon and carbon at room temperature, it gave a median 0.7 of the measured value, and 0.4 to 1.0 for eight in ten. It told them apart no better than one constant does. Hydrogenated silicon came out at a third of the measured value, and a bulk diamond-like carbon at under a tenth. Three carbon films read 0.8 to 1.5 at room temperature, and 0.4 to 0.9 at 100 K.", "cautions": ["Some of these results are doubtful; see the notes after them."], "at_300_k_w_per_m_k": 0.691, "along_x_y_and_z_at_300_k_w_per_m_k": [0.673, 0.66, 0.74], "by_temperature_w_per_m_k": {"100 K": 0.413, "150 K": 0.542, "200 K": 0.618, "250 K": 0.662, "300 K": 0.691, "400 K": 0.722, "500 K": 0.738, "600 K": 0.747}, "notes_on_the_results": {"cautions": ["In this cell, halving or doubling the Gaussian changes the value at 100 K by 11%."]}}, "run_times": ["r²SCAN+rVV10 relaxation, perturbation theory and Allen–Feldman sums in our DFT code (110 atoms): 1,354 s on 16 vCPUs (AMD EPYC)."]}